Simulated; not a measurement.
{"formula": "ZnInGaO4", "space_group": "R3m", "property": "point defect", "of": {"defect": "Co on In's site"}, "method": {"name": "HSE06 supercell at one k-point, with the atoms relaxed from where r²SCAN left them after a search in PBEsol, and corrected for its size, with r²SCAN's changes of energy in a larger supercell of 175 atoms", "program": "VASP 6.6.1, with our DFT code for the band gap and the permittivities, and pydefect 0.10.1 for the correction", "known_error": "Twelve levels of V to Ni in five semiconductors, none an oxide or halide, lay 0.2 eV too near the valence band on average and up to 0.75; those tests had no larger supercell and no relaxation in the hybrid. This method failed a later check on 3d metals on a host atom's site, though it would have passed without the cases in Ge. It missed 10 of 29 measured levels, and we allowed at most a fifth. With each missed one put at a band edge, it was off by 22% of the gap on average, and a guess of mid-gap by 22%. That leaves out 16 more, which it hadn't settled or hadn't been run for. Of the 14 in hosts other than Ge it missed 1, and was off by 9%, against that guess's 22%."}, "notes": ["Charges from +4 to −2 were calculated, in a supercell of 63 atoms whose images lie 9.9 Å apart. There, at one mean-value k-point, away from Γ, VASP relaxed 46 defect structures with PBEsol, and then, with r²SCAN, the best at each charge that the defect held. A relaxation stops, often at its first step in the second functional, once it is predicted to gain under 4 meV more in the first or 8 meV in the second, and that gain is counted. One that runs out of steps may have up to 50 meV left. The size correction (after Kumagai and Oba) uses a static permittivity of 9.4 to 13.0 by axis.", "Where Co has a partly filled d or f shell, its levels are less sure, since its starting structures and spins come from semilocal functionals, and a hybrid too can misplace such a shell.", "An electron that might trap itself beside it wasn't sought. Only the nearest neighbours are listed, so longer bonds may be left out.", "The remaining notes are on the crystal's structure and ground state.", "The gap of an oxide of Zn, Cd, In or tetravalent Sn in r²SCAN is often half the real one."], "caution": "Some of these results are doubtful; see the notes after them.", "structure": {"cell": {"a": 3.311, "c": 25.764}, "sites": [["Zn", "3a", 0, 0, 0], ["In", "3a", 0, 0, 0.2157], ["Ga", "3a", 0, 0, 0.4316], ["O", "3a", 0, 0, 0.0977], ["O", "3a", 0, 0, 0.3553], ["O", "3a", 0, 0, 0.5074], ["O", "3a", 0, 0, 0.9235]], "relaxed_in": "r²SCAN", "starting_structure": "a calculated one from the Materials Project"}, "values": {"host_band_gap_eV": 3.03, "stable_charges": [1, 0, -1], "further_charges_may_be_stable": true, "transition_levels": [{"charges": "+1/0", "above_valence_band_eV": 0.68, "below_conduction_band_eV": 2.35}, {"charges": "0/-1", "above_valence_band_eV": 1.81, "below_conduction_band_eV": 1.22}], "capture_of_a_carrier": {"charge_before": 1, "captures": "electron", "zero_phonon_line_eV": 2.35, "relaxation_energy_eV": 0.58, "mean_phonon_energy_meV": 65, "huang_rhys_factor": 9.0, "classical_barrier_to_nonradiative_capture_eV": 1.34, "emission_peak_if_radiative_eV": 1.77, "emission_width_at_300_K_eV": 0.5}}, "ground_state": {"method": "r²SCAN", "program": "our DFT code", "energy_above_hull_meV_per_atom": 22, "magnetic_order": "none"}, "notes_on_the_results": {"notes": ["VASP then relaxed the perfect cell and seven of the defect's structures in HSE06, on the same lattice. The perfect cell's atoms moved by up to 0.02 Å, which gained 0.02 eV, and the defect's structures were given the same moves beforehand. The valence-band top is the perfect cell's highest level, moved by r²SCAN's step from its k-point to the true top. The gap of 3.03 eV is HSE06's by our DFT code on r²SCAN's structure, plus the 0.02 eV by which relaxing widened it at the cell's k-point.", "With r²SCAN, VASP also relaxed the states that are stable or nearly so in a larger supercell, of 175 atoms whose images lie 12.8 Å apart, and corrected them likewise. That changed their energies by −0.10 eV at +1, −0.08 eV at 0 and +0.08 eV at −1. HSE06 wasn't run in that cell, and its energies at those charges are given the same changes. A still larger cell might move a level by up to as much again, either way.", "As the Fermi level rises through the gap, the defect's charge goes from +1 to 0, then −1. (+1/0) lies 0.68 eV above the valence-band top and 2.35 eV below the conduction-band bottom. (0/−1) lies 1.81 eV above the valence-band top and 1.22 eV below the conduction-band bottom.", "Counting from the valence-band top, the study from r²SCAN's energies, in HSE06's gap of 3.01 eV on r²SCAN's structure, has (+1/0) at 1.16 eV; (0/−1) at 2.60 eV.", "At a charge of 0, it has 6 O at 1.99 Å, where In had 6 O at 2.18 Å. At a charge of −1, with three unpaired electrons and 93% of the atoms' spin on one Co, it has 6 O at 2.16 to 2.19 Å, where In had 6 O at 2.18 Å. At a charge of +1, with one unpaired electron and 78% of the atoms' spin on one Co, it has 6 O at 1.93 to 1.96 Å, where In had 6 O at 2.18 Å.", "At a charge of +4 and +4 the run of a structure that isn't among the stable ones in r²SCAN didn't finish soundly, and is left out.", "The defect's own relaxation in HSE06 gained 0.06 eV at +3, 0.20 eV at +2, 0.02 eV at +1, 0.01 eV at 0 and 0.04 eV at −1.", "At a charge of +1 the defect can capture an electron from the conduction-band bottom, which frees 2.35 eV. The atoms then move, by 1.0 amu^½ Å in mass-weighted distance, and give 0.58 eV to phonons, so the emission peaks at 1.77 eV. Of that relaxation, 0.32 eV is the correction for the cell's size, mostly for the ions' polarisation beyond it. The motion and its forces are only those within the cell. By the forces that set off that motion, the phonons' mean energy is 65 meV, and so the Huang–Rhys factor is 9.0. That makes the band 0.46 eV wide at half its height in the cold, and 0.50 eV at 300 K. The two states' parabolas cross 1.3 eV up, which is the classical barrier to capture without light. Any error in HSE06's gap passes into these energies. Stiff modes rule the phonons' mean energy, so the Huang–Rhys factor is a lower bound. This isn't the light of a transition within Co's own d or f shells, which wasn't calculated. In our one test, HSE06 put the emission of C in GaN 0.6 eV too low.", "HSE06 often makes so wide a gap too narrow, by a few tenths of an eV or, in the widest, by over 2 eV, so levels may lie further from one edge or both than is given, and one just inside the true gap may be missed.", "The functionals r²SCAN and HSE06 agree that this defect can turn positive (a donor level) or negative (an acceptor level), and that it is stable at a charge of +1, 0 and −1. A level counts here however deep it is, and needn't dope the crystal. Further charges may be stable in HSE06. The defect has no settled list of charges in DD-RSH-CAM. Of the levels that can be compared, (0/−1) differs most: r²SCAN and HSE06 put it 86% and 60% of the way up their gaps, and differ by 26% of the gap. Levels that aren't settled in DD-RSH-CAM are left out of this comparison, and the functionals may differ more on those. These results aren't independent: each hybrid starts from r²SCAN's structures and spins and tries no other charge, and r²SCAN takes HSE06's band edges.", "Across a series of dopants on In's site in this crystal, r²SCAN, HSE06 and DD-RSH-CAM only partly agree on the trend of the levels that all three give as values. Among 10 dopants, 23 pairs of those levels have the same charges and lie at least 5% of the gap apart in some functional, and all three put 18 of these pairs in the same order. That leaves out any level that one of them doesn't settle, on which they may agree less. On whether a dopant can turn positive, negative, both or neither anywhere in the gap, they agree for 10 of the 11 whose stable charges all three give."]}, "run_times": {"this_property": ["Our DFT code, r²SCAN single point (7 atoms, 121 k-points): 4 s on 4 vCPUs (AMD EPYC).", "Our DFT code, HSE06 single point with band energies (7 atoms, 121 k-points, bands at 3 k-points): 31 s on 16 vCPUs (AMD EPYC).", "Our DFT code, r²SCAN single point with band energies (7 atoms, 432 k-points, bands at 4 k-points): 5 s on 4 vCPUs (AMD EPYC).", "Our DFT code, r²SCAN DFPT Γ-point phonons, permittivity and Born charges with their ground state (7 atoms, 256 k-points, further k-points of its own for the field's response): 15 s on 16 vCPUs (AMD EPYC).", "pydefect, finite-size charge corrections, 60 runs: 1 to 3 s each on 4 vCPUs, summing to 2.0 min.", "Its runs, timed or not, include those on the perfect crystal, and the semilocal search for the defect's structures."]}}